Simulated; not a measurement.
{"material": "amorphous Zn₅₇In₂₄Hf₁₄Al₅ oxide", "family": "amorphous oxide semiconductors", "design": {"base": "Zn", "second": "In", "second_percent": 24, "third": "Hf", "third_percent": 14, "fourth": "Al", "fourth_percent": 5}, "nominal_atomic_percent": {"Al": 2.19, "Hf": 6.13, "In": 10.5, "O": 56.24, "Zn": 24.95}, "method": "One cell of this glass, which learned potentials quenched from the melt and DFT then relaxed. One cell's values scatter about the glass's. Springs kept the hot anions from pairing. So fast a quench leaves more disorder than a real glass has, and the composition may really crystallise or unmix. VASP then calculated the cells in r²SCAN+rVV10 at one k-point, without spin. A cell counts as relaxed if no force is over 0.15 eV/Å. A learned potential proposes how the ions follow a strain or a field, and directions in which it slides are pinned. That can leave one cell's modulus a fifth too high. The moduli are Voigt's averages, an upper bound. Neighbours are counted within 1.32 times the cation's usual distance to its three nearest anions, and their means are over the cations. The mean bond length averages each kind of bond's median. The formation energy is from the elements' crystals and molecules, whose runs had their own cutoff and k-meshes, with no correction. The electrons' responses are plain r²SCAN's. The spectrum is of independent electrons on a finer mesh, with the empty bands raised by HSE06's shift. Tauc's line is fitted where α is 30,000 to 200,000 per cm, and no gap is given where it ends well below the cells' lowest transitions. The index is at 633 nm, from ε∞ in a finite field, with that spectrum's dispersion.", "check_against_measurements": {"summary": "Against measurements on dense films and bulk glasses of oxides and oxynitrides, this method's mean error, and its root-mean-square error in a change, were: density 1% low and 5% (45 cases); Young's modulus 18% low and 21% (29 cases); index 1% high and 3% (34 cases); dielectric constant κ 3% low and 37% (76 cases); Tauc gap 13% low and 23% (31 cases, and 1 with no value). Over amorphous materials of all sorts, they were 1% high and 2% for 50 bond lengths, and 1% high and 13% for 53 coordination numbers. No formation energy or thermal conductivity was compared.", "properties": {"density": {"bar": "met", "least_change_taken_as_resolved": "12%"}, "Young's modulus": {"bar": "missed, with an error in a change of 21% (23% among films), against a bar of 11% and 64% for predicting no change", "least_change_taken_as_resolved": "26%"}, "refractive index": {"bar": "missed, with an error in a change of 4.1% among films, against a bar of 3.5% and 19% for predicting no change", "least_change_taken_as_resolved": "7%"}, "dielectric constant κ": {"bar": "missed, with an error in a change of 37% (45% among films), against a bar of 15% and 90% for predicting no change", "least_change_taken_as_resolved": "57%"}, "mean bond length": {"bar": "missed, with an error in a change of 2.7% among films, against a bar of 2% and 22% for predicting no change", "least_change_taken_as_resolved": "4%"}, "mean coordination number": {"bar": "missed, with an error in a change of 13% (15% among films), against a bar of 10% and 69% for predicting no change", "least_change_taken_as_resolved": "17%"}}}, "atoms_in_the_cell": {"Al": 3, "Hf": 6, "In": 11, "O": 58, "Zn": 25}, "density_g_per_cm3": 6.312, "youngs_modulus_gpa": 109.843, "mean_coordination": 4.689, "mean_bond_length_angstrom": 2.035, "formation_energy_ev_per_atom": -2.088, "bulk_modulus_gpa": 95.093, "shear_modulus_gpa": 42.006, "failures": [], "structure_from_the_learned_potential": {"cubic_cell_side_angstrom": 10.98, "positions_angstrom": {"Al": [[7.375, 0.948, 9.973], [9.342, 8.104, 6.376], [6.613, 10.331, 6.681]], "Hf": [[5.315, 6.066, 2.457], [1.353, 1.8, 0.876], [4.598, 9.438, 4.098], [7.706, 4.509, 4.367], [6.478, 3.066, 1.037], [3.224, 4.935, 0.225]], "In": [[6.442, 1.269, 3.86], [4.615, 4.549, 5.552], [8.305, 6.69, 1.157], [3.222, 10.851, 6.301], [8.1, 4.137, 9.56], [9.296, 1.588, 2.005], [8.892, 9.622, 3.596], [6.704, 9.466, 1.541], [3.672, 7.535, 8.276], [1.251, 10.253, 2.979], [1.022, 4.848, 8.887]], "O": [[2.542, 9.361, 7.806], [8.932, 10.837, 9.828], [2.857, 0.708, 10.814], [1.576, 1.085, 6.098], [7.68, 2.878, 3.058], [4.517, 0.606, 4.425], [3.027, 3.484, 4.681], [9.234, 7.85, 4.646], [2.581, 3.306, 1.119], [8.241, 3.67, 6.123], [3.402, 6.464, 1.638], [2.144, 1.061, 2.585], [3.957, 8.877, 10.12], [5.801, 7.916, 8.331], [5.145, 4.629, 0.998], [7.375, 6.175, 2.994], [8.013, 1.842, 0.439], [6.261, 10.675, 10.892], [7.204, 0.711, 5.708], [9.215, 6.6, 7.295], [5.217, 1.853, 2.126], [1.318, 5.642, 10.92], [10.03, 4.981, 9.661], [9.606, 5.018, 4.382], [10.741, 2.963, 1.526], [2.89, 3.91, 9.286], [9.808, 0.844, 7.244], [10.561, 10.654, 4.157], [10.841, 8.357, 10.081], [0.697, 2.173, 9.82], [6.743, 5.965, 5.661], [4.592, 9.818, 2.039], [2.635, 9.55, 4.491], [6.72, 9.132, 3.801], [7.885, 4.584, 0.627], [8.75, 8.833, 1.602], [10.84, 0.149, 1.304], [5.115, 3.315, 7.13], [6.048, 7.45, 1.075], [7.853, 0.204, 2.688], [3.681, 0.885, 8.133], [6.52, 0.113, 8.321], [1.535, 6.756, 8.089], [10.58, 9.171, 7.017], [8.017, 7.332, 10.185], [7.931, 9.135, 6.783], [6.597, 5.241, 8.78], [4.211, 6.095, 9.778], [1.743, 8.536, 1.855], [0.694, 4.341, 6.816], [10.327, 6.375, 1.707], [5.594, 4.457, 3.747], [4.495, 7.386, 3.825], [5.078, 9.668, 6.118], [3.717, 5.919, 6.804], [1.237, 6.665, 4.538], [5.92, 2.301, 10.182], [8.249, 2.235, 8.823]], "Zn": [[0.003, 0.009, 6.003], [1.681, 2.945, 5.882], [0.695, 7.405, 0.63], [2.495, 2.039, 9.083], [9.613, 6.935, 9.254], [9.102, 10.155, 8.066], [8.253, 1.932, 6.809], [9.829, 4.846, 6.335], [0.84, 8.553, 8.36], [5.8, 9.487, 9.422], [10.108, 1.507, 9.068], [4.652, 4.658, 8.431], [3.591, 8.41, 0.95], [7.12, 7.435, 4.552], [1.812, 6.091, 6.221], [3.071, 10.409, 9.391], [6.098, 6.766, 10.071], [9.871, 9.765, 0.189], [10.631, 4.676, 0.733], [7.019, 6.6, 7.446], [2.503, 7.274, 3.327], [4.502, 0.526, 0.854], [10.544, 6.471, 3.66], [5.373, 1.85, 8.285], [3.522, 2.093, 3.439]]}}, "structure_relaxed_by_dft": {"cubic_cell_side_angstrom": 10.94, "positions_angstrom": {"Al": [[7.366, 0.951, 9.938], [9.318, 8.057, 6.345], [6.591, 10.271, 6.65]], "Hf": [[5.295, 6.031, 2.462], [1.34, 1.806, 0.873], [4.576, 9.396, 4.085], [7.688, 4.477, 4.364], [6.47, 3.064, 1.032], [3.218, 4.913, 0.233]], "In": [[6.393, 1.277, 3.847], [4.608, 4.566, 5.519], [8.266, 6.69, 1.158], [3.216, 10.825, 6.262], [8.06, 4.119, 9.509], [9.266, 1.572, 2.028], [8.829, 9.603, 3.615], [6.68, 9.448, 1.533], [3.657, 7.509, 8.242], [1.238, 10.218, 2.972], [1.012, 4.769, 8.881]], "O": [[2.523, 9.318, 7.745], [8.916, 10.807, 9.795], [2.82, 0.712, 10.748], [1.58, 1.085, 6.008], [7.667, 2.86, 3.051], [4.48, 0.606, 4.412], [3.011, 3.526, 4.634], [9.191, 7.809, 4.619], [2.621, 3.271, 1.153], [8.201, 3.645, 6.123], [3.386, 6.434, 1.647], [2.157, 1.04, 2.558], [3.935, 8.857, 10.082], [5.778, 7.899, 8.292], [5.15, 4.626, 0.978], [7.347, 6.143, 2.994], [8.015, 1.849, 0.435], [6.238, 10.658, 10.848], [7.206, 0.666, 5.657], [9.167, 6.563, 7.268], [5.191, 1.857, 2.103], [1.305, 5.589, 10.903], [9.979, 4.964, 9.624], [9.588, 4.97, 4.365], [10.71, 2.96, 1.551], [2.924, 3.894, 9.261], [9.808, 0.834, 7.237], [10.494, 10.661, 4.121], [10.806, 8.331, 10.047], [0.709, 2.269, 9.769], [6.674, 5.91, 5.646], [4.574, 9.788, 2.034], [2.604, 9.482, 4.473], [6.678, 9.091, 3.806], [7.882, 4.579, 0.626], [8.724, 8.811, 1.619], [10.818, 0.164, 1.283], [5.121, 3.306, 7.072], [6.022, 7.429, 1.089], [7.783, 0.198, 2.666], [3.685, 0.869, 8.09], [6.52, 0.118, 8.278], [1.515, 6.697, 8.097], [10.551, 9.126, 6.976], [7.983, 7.349, 10.149], [7.908, 9.08, 6.752], [6.555, 5.233, 8.763], [4.181, 6.097, 9.759], [1.73, 8.504, 1.851], [0.681, 4.301, 6.808], [10.277, 6.362, 1.696], [5.587, 4.393, 3.709], [4.471, 7.337, 3.834], [5.051, 9.62, 6.101], [3.698, 5.909, 6.782], [1.211, 6.648, 4.546], [5.915, 2.317, 10.132], [8.223, 2.222, 8.783]], "Zn": [[0.019, 10.934, 5.977], [1.652, 2.947, 5.805], [0.71, 7.361, 0.624], [2.538, 2.033, 9.064], [9.579, 6.919, 9.225], [9.08, 10.109, 8.04], [8.233, 1.895, 6.781], [9.796, 4.808, 6.328], [0.84, 8.506, 8.333], [5.782, 9.467, 9.381], [10.091, 1.52, 9.051], [4.641, 4.639, 8.405], [3.582, 8.367, 0.947], [7.086, 7.394, 4.555], [1.779, 6.056, 6.223], [3.021, 10.362, 9.337], [6.065, 6.752, 10.053], [9.838, 9.724, 0.2], [10.537, 4.655, 0.732], [6.995, 6.583, 7.426], [2.479, 7.262, 3.34], [4.457, 0.521, 0.852], [10.497, 6.443, 3.636], [5.374, 1.85, 8.235], [3.504, 2.152, 3.37]]}}, "run_times": ["melt and quench on the learned potential PET-MAD-S 1.6 (with VASP's single points, to correct its pressure), 6 runs (96 to 103 atoms): 2,289 to 4,737 s each on 16 vCPUs (AMD EPYC, Intel Xeon).", "r²SCAN+rVV10 relaxation in VASP, 6 runs (96 to 103 atoms): 1,065 to 23,161 s each on 16 vCPUs (AMD EPYC).", "r²SCAN response to a field in VASP, 3 runs (96 atoms): 2,172 to 3,431 s each on 16 vCPUs (AMD EPYC).", "r²SCAN+rVV10 force constants in VASP, 3 runs (96 atoms): 1,841 to 4,486 s each on 16 vCPUs (AMD EPYC, Intel Xeon).", "r²SCAN+rVV10 elastic constants in VASP, 5 runs (96 to 103 atoms): 2,638 to 7,363 s each on 16 vCPUs (AMD EPYC, Intel Xeon).", "HSE06 levels in VASP, 3 runs (96 atoms): 257 to 392 s each on 16 vCPUs (AMD EPYC).", "r²SCAN optical spectrum in VASP, 3 runs (96 atoms): 1,854 to 2,526 s each on 16 vCPUs (AMD EPYC)."]}